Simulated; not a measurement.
{"formula": "RbCrSnCl6", "space_group": "P312", "property": "effective masses", "method": {"name": "r²SCAN+U+rVV10 without spin–orbit coupling or phonons, as the bare bands' conductivity masses, averaged over each edge's carriers at 300 K", "program": "The DFT code and BoltzTraP2 26.3.1"}, "notes": ["A carrier's mass is the harmonic mean over directions.", "The distance to the next band is the least at one k-point, among the states within 0.1 eV of the edge.", "The masses are averaged over magnetic domains.", "The moments are held in their order, which a real crystal may have lost at 300 K. Another order, even of nearly the same energy, can halve or double a heavy mass.", "These masses can depend strongly on the U, and with the same U two codes differed by a quarter in one of our tests. Real carriers in such a crystal may hop as small polarons, which are left out.", "The remaining notes are on the crystal's structure and ground state.", "In our tests on five chlorides and bromides, the gap in r²SCAN with a U was up to 1.5 eV too narrow.", "r²SCAN+U+rVV10 can choose the wrong magnetic order, or give one to a crystal that really has none."], "caution": "Some of these results are doubtful; see the notes after them.", "values": {"electron_mass_mₑ": 17, "electron_masses_by_direction_mₑ": {"in the ab plane": 18, "along c": 15}, "electron_density_of_states_mass_mₑ": 11, "effective_density_of_conduction_states_at_300_K_per_cm3": 8.8e+20, "distance_to_the_next_conduction_band_of_its_spin_eV": 0.01, "hole_mass_mₑ": 42, "hole_masses_by_direction_mₑ": {"in the ab plane": 41, "along c": 46}, "hole_density_of_states_mass_mₑ": 16, "effective_density_of_valence_states_at_300_K_per_cm3": 1.6e+21, "distance_to_the_next_valence_band_of_its_spin_eV": 0.06}, "structure": {"cell": {"a": 6.868, "c": 6.767}, "sites": [["Rb", "1a", 0, 0, 0], ["Cr", "1d", "1/3", "2/3", 0.5], ["Sn", "1f", "2/3", "1/3", 0.5], ["Cl", "6l", 0.0506, 0.3922, 0.2944]], "relaxed_in": "r²SCAN+U+rVV10 (U = 1 eV on Cr)", "starting_structure": "a calculated one from the Alexandria database"}, "ground_state": {"method": "r²SCAN+U+rVV10", "program": "dft", "energy_above_hull_meV_per_atom": 72, "magnetic_order": "antiferromagnetic"}, "notes_on_the_results": {"notes": ["The magnetic cell is twice as large as the crystal's primitive cell. That folds the bands, so the next band can be the same one, brought from another wavevector."], "on_the_method": {"known_error": "We have no test on magnets or on bands as narrow as its electrons' and holes', whose masses depend strongly on the functional and the U, and whose real carriers often hop as small polarons."}}, "run_times": {"this_property": ["r²SCAN+U+rVV10 single point with band energies, 4 runs (18 atoms, 96 k-points, spin-polarised): from 60 s (bands at 33 k-points) to 3.2 min (bands at 320 k-points) on 16 vCPUs (Intel Xeon), summing to 8.9 min.", "BoltzTraP2, band interpolation and Boltzmann transport (18 atoms, 8 bands, 196 irreducible k-points): 3 s on 4 vCPUs (AMD EPYC).", "Together these used 2.4 vCPU-hours."]}}